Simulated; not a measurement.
{"formula": "Fe2VSn", "space_group": "Fm-3m", "property": "magnetic order and moments", "units": {"net spin moment": "μB per formula unit", "spin moment of Fe": "μB", "spin moment of V": "μB"}, "notes": ["An atom's calculated moment is the spin within a sphere whose radius is about 0.4 of its shortest bond. That isn't what is measured: in an ionic crystal it leaves out part of the ion's spin, a tenth in one test. So no difference from a measured moment is worked out.", "The measured volume is a single paper's, mostly at room temperature, and other papers' can differ from it by 1 or 2%.", "A ground state's magnetic order is among collinear orders.", "A ground state's net spin moment is of the spins alone.", "A ground state's spin moment of Fe is of the spin within an atomic sphere.", "A ground state's spin moment of V is of the spin within an atomic sphere.", "A hybrid's magnetic order is among a few collinear orders from r²SCAN's search.", "The starting structure is a measured one from the Crystallography Open Database, with 4 atoms in the primitive cell.", "Each ground state has the lowest of a few collinear magnetic orders, which needn't be the real crystal's.", "A method without structure_from relaxed the crystal itself. Its time sums all of its runs on this crystal, with any search of magnetic orders. A method with structure_from starts from that ground state, whose runs its time leaves out, and so does one with relaxed_again_from, which then relaxes the crystal by its own method. Runs on elements and free atoms, which many crystals share, are mostly left out too. Machines differ, so like runs' times can differ severalfold. K-points are counted before symmetry."], "calculated": {"the local density approximation": [{"method": "LDA", "program": "our DFT code", "qualified_as": {"net spin moment": "in its own antiferromagnetic order"}, "values": {"magnetic order": "antiferromagnetic", "net spin moment": 0.0, "spin moment of Fe": 0.95, "spin moment of V": 0.0}, "volume_above_measured_percent": -5.1, "vCPU_hours": 0.34, "longest_run": "Our DFT code, LDA relaxation (8 atoms, 360 k-points, spin-polarised, 6 steps): 23 s on 4 vCPUs (Intel Xeon)"}], "GGAs": [{"method": "AM05", "program": "VASP 6.6.1", "qualified_as": {"net spin moment": "in its own antiferromagnetic order"}, "values": {"magnetic order": "antiferromagnetic", "net spin moment": 0.0, "spin moment of Fe": 1.18, "spin moment of V": 0.0}, "volume_above_measured_percent": -2.2}, {"method": "BLYP", "program": "our DFT code", "qualified_as": {"magnetic order": "its energy against the other sort of order wasn't established", "net spin moment": "in its own antiferromagnetic order"}, "values": {"magnetic order": "antiferromagnetic", "net spin moment": 0.0, "spin moment of Fe": 1.57, "spin moment of V": 0.0}, "volume_above_measured_percent": 7.8, "vCPU_hours": 0.33, "longest_run": "Our DFT code, BLYP relaxation (8 atoms, 294 k-points, spin-polarised, 7 steps): 25 s on 4 vCPUs (Intel Xeon)"}, {"method": "PBE", "program": "VASP 6.6.1", "qualified_as": {"magnetic order": "its energy against the other sort of order wasn't established", "net spin moment": "in its own antiferromagnetic order"}, "values": {"magnetic order": "antiferromagnetic", "net spin moment": 0.0, "spin moment of Fe": 1.46, "spin moment of V": 0.0}, "volume_above_measured_percent": 3.0}, {"method": "PBE", "program": "our DFT code", "qualified_as": {"magnetic order": "its energy against the other sort of order wasn't established", "net spin moment": "in its own antiferromagnetic order"}, "values": {"magnetic order": "antiferromagnetic", "net spin moment": 0.0, "spin moment of Fe": 1.46, "spin moment of V": 0.0}, "volume_above_measured_percent": 3.0, "vCPU_hours": 0.33, "longest_run": "Our DFT code, PBE relaxation (8 atoms, 392 k-points, spin-polarised, 6 steps): 28 s on 4 vCPUs (Intel Xeon)"}, {"method": "PBEsol", "program": "our DFT code", "qualified_as": {"net spin moment": "in its own antiferromagnetic order"}, "values": {"magnetic order": "antiferromagnetic", "net spin moment": 0.0, "spin moment of Fe": 1.24, "spin moment of V": 0.0}, "volume_above_measured_percent": -1.7, "vCPU_hours": 0.34, "longest_run": "Our DFT code, PBEsol single point (8 atoms, 768 k-points, spin-polarised): 21 s on 4 vCPUs (Intel Xeon)"}, {"method": "PBEsol", "program": "VASP 6.6.1", "qualified_as": {"net spin moment": "in its own antiferromagnetic order"}, "values": {"magnetic order": "antiferromagnetic", "net spin moment": 0.0, "spin moment of Fe": 1.23, "spin moment of V": 0.0}, "volume_above_measured_percent": -1.7}, {"method": "revPBE", "program": "our DFT code", "qualified_as": {"magnetic order": "its energy against the other sort of order wasn't established", "net spin moment": "in its own antiferromagnetic order"}, "values": {"magnetic order": "antiferromagnetic", "net spin moment": 0.0, "spin moment of Fe": 1.6, "spin moment of V": 0.0}, "volume_above_measured_percent": 5.2, "vCPU_hours": 0.31, "longest_run": "Our DFT code, revPBE relaxation (8 atoms, 360 k-points, spin-polarised, 6 steps): 24 s on 4 vCPUs (Intel Xeon)"}, {"method": "RPBE", "program": "our DFT code", "qualified_as": {"magnetic order": "its energy against the other sort of order wasn't established", "net spin moment": "in its own antiferromagnetic order"}, "values": {"magnetic order": "antiferromagnetic", "net spin moment": 0.0, "spin moment of Fe": 1.66, "spin moment of V": 0.0}, "volume_above_measured_percent": 6.1, "vCPU_hours": 0.31, "longest_run": "Our DFT code, RPBE single point (4 atoms, 8×8×8 k-mesh, spin-polarised, light settings): 36 s on 4 vCPUs (Intel Xeon)"}], "GGAs with dispersion forces": [{"method": "BEEF-vdW", "program": "VASP 6.6.1", "qualified_as": {"magnetic order": "its energy against the other sort of order wasn't established", "net spin moment": "in its own antiferromagnetic order"}, "values": {"magnetic order": "antiferromagnetic", "net spin moment": 0.0, "spin moment of Fe": 1.71, "spin moment of V": 0.0}, "volume_above_measured_percent": 4.8}, {"method": "optB86b-vdW", "program": "VASP 6.6.1", "qualified_as": {"net spin moment": "in its own antiferromagnetic order"}, "values": {"magnetic order": "antiferromagnetic", "net spin moment": 0.0, "spin moment of Fe": 1.35, "spin moment of V": 0.0}, "volume_above_measured_percent": 0.3}, {"method": "optB88-vdW", "program": "VASP 6.6.1", "qualified_as": {"magnetic order": "its energy against the other sort of order wasn't established", "net spin moment": "in its own antiferromagnetic order"}, "values": {"magnetic order": "antiferromagnetic", "net spin moment": 0.0, "spin moment of Fe": 1.4, "spin moment of V": 0.0}, "volume_above_measured_percent": 2.2}, {"method": "PBE+D3", "program": "our DFT code", "qualified_as": {"magnetic order": "its energy against the other sort of order wasn't established", "net spin moment": "in its own antiferromagnetic order"}, "values": {"magnetic order": "antiferromagnetic", "net spin moment": 0.0, "spin moment of Fe": 1.32, "spin moment of V": 0.0}, "volume_above_measured_percent": -0.6, "vCPU_hours": 0.38, "longest_run": "Our DFT code, PBE+D3 relaxation (8 atoms, 392 k-points, spin-polarised, 7 steps): 29 s on 4 vCPUs (Intel Xeon)"}, {"method": "rev-vdW-DF2", "program": "VASP 6.6.1", "qualified_as": {"net spin moment": "in its own antiferromagnetic order"}, "values": {"magnetic order": "antiferromagnetic", "net spin moment": 0.0, "spin moment of Fe": 1.34, "spin moment of V": 0.0}, "volume_above_measured_percent": 0.6}, {"method": "revPBE+D3", "program": "our DFT code", "qualified_as": {"magnetic order": "its energy against the other sort of order wasn't established", "net spin moment": "in its own antiferromagnetic order"}, "values": {"magnetic order": "antiferromagnetic", "net spin moment": 0.0, "spin moment of Fe": 1.32, "spin moment of V": 0.0}, "volume_above_measured_percent": -1.8, "vCPU_hours": 0.33, "longest_run": "Our DFT code, revPBE+D3 single point (8 atoms, 864 k-points, spin-polarised): 21 s on 4 vCPUs (Intel Xeon)"}, {"method": "rVV10", "program": "VASP 6.6.1", "qualified_as": {"net spin moment": "in its own antiferromagnetic order"}, "values": {"magnetic order": "antiferromagnetic", "net spin moment": 0.0, "spin moment of Fe": 1.37, "spin moment of V": 0.0}, "volume_above_measured_percent": 4.1}, {"method": "vdW-DF-cx", "program": "VASP 6.6.1", "qualified_as": {"net spin moment": "in its own antiferromagnetic order"}, "values": {"magnetic order": "antiferromagnetic", "net spin moment": 0.0, "spin moment of Fe": 1.3, "spin moment of V": 0.0}, "volume_above_measured_percent": -1.0}, {"method": "vdW-DF2", "program": "VASP 6.6.1", "qualified_as": {"magnetic order": "its energy against the other sort of order wasn't established", "net spin moment": "in its own antiferromagnetic order"}, "values": {"magnetic order": "antiferromagnetic", "net spin moment": 0.0, "spin moment of Fe": 1.57, "spin moment of V": 0.0}, "volume_above_measured_percent": 10.3}, {"method": "vdW-DF3-opt2", "program": "VASP 6.6.1", "qualified_as": {"net spin moment": "in its own antiferromagnetic order"}, "values": {"magnetic order": "antiferromagnetic", "net spin moment": 0.0, "spin moment of Fe": 1.32, "spin moment of V": 0.0}, "volume_above_measured_percent": 0.2}], "meta-GGAs": [{"method": "LAK", "program": "VASP 6.6.1", "qualified_as": {"magnetic order": "its energy against the other sort of order wasn't established"}, "values": {"magnetic order": "ferrimagnetic", "net spin moment": 3.68, "spin moment of Fe": 3.07, "spin moment of V": 1.85}, "volume_above_measured_percent": 19.9, "notes_on_the_results": {"notes": ["Its relaxed structure has space group I4/mmm."]}}, {"method": "r²SCAN", "program": "our DFT code", "qualified_as": {"magnetic order": "its energy against the other sort of order wasn't established", "net spin moment": "in its own antiferromagnetic order"}, "notes": ["In our tests r²SCAN made most magnetic metals' net moments too large, a few by over half. A weak moment can be several times too large, and even a large one may not be real."], "values": {"magnetic order": "antiferromagnetic", "net spin moment": 0.0, "spin moment of Fe": 2.21, "spin moment of V": 0.0}, "volume_above_measured_percent": 4.0, "vCPU_hours": 0.35, "longest_run": "Our DFT code, r²SCAN single point (8 atoms, 768 k-points, spin-polarised): 29 s on 4 vCPUs (Intel Xeon)"}, {"method": "r²SCAN", "program": "VASP 6.6.1", "qualified_as": {"magnetic order": "its energy against the other sort of order wasn't established", "net spin moment": "in its own antiferromagnetic order"}, "notes": ["In our tests r²SCAN made most magnetic metals' net moments too large, a few by over half. A weak moment can be several times too large, and even a large one may not be real."], "values": {"magnetic order": "antiferromagnetic", "net spin moment": 0.0, "spin moment of Fe": 2.21, "spin moment of V": 0.0}, "volume_above_measured_percent": 4.2}, {"method": "r²SCAN", "program": "ABINIT 10.8.3", "qualified_as": {"net spin moment": "in its own antiferromagnetic order"}, "notes": ["In our tests r²SCAN made most magnetic metals' net moments too large, a few by over half. A weak moment can be several times too large, and even a large one may not be real."], "values": {"magnetic order": "antiferromagnetic", "net spin moment": 0.0, "spin moment of Fe": 2.22, "spin moment of V": 0.0}, "volume_above_measured_percent": 4.2}, {"method": "r²SCAN+D3", "program": "our DFT code", "qualified_as": {"magnetic order": "its energy against the other sort of order wasn't established", "net spin moment": "in its own antiferromagnetic order"}, "notes": ["In our tests, without D3, r²SCAN made most magnetic metals' net moments too large, a few by over half. A weak moment can be several times too large, and even a large one may not be real."], "values": {"magnetic order": "antiferromagnetic", "net spin moment": 0.0, "spin moment of Fe": 2.14, "spin moment of V": 0.0}, "volume_above_measured_percent": 2.2, "vCPU_hours": 0.31, "longest_run": "Our DFT code, r²SCAN+D3 single point (8 atoms, 768 k-points, spin-polarised): 32 s on 4 vCPUs (Intel Xeon)"}, {"method": "r²SCAN+D4", "program": "our DFT code", "qualified_as": {"magnetic order": "its energy against the other sort of order wasn't established", "net spin moment": "in its own antiferromagnetic order"}, "notes": ["In our tests, without D4, r²SCAN made most magnetic metals' net moments too large, a few by over half. A weak moment can be several times too large, and even a large one may not be real."], "values": {"magnetic order": "antiferromagnetic", "net spin moment": 0.0, "spin moment of Fe": 2.17, "spin moment of V": 0.0}, "volume_above_measured_percent": 3.1, "vCPU_hours": 0.28, "longest_run": "Our DFT code, r²SCAN+D4 single point (8 atoms, 256 k-points, spin-polarised, light settings): 14 s on 4 vCPUs (Intel Xeon)"}, {"method": "r²SCAN+rVV10", "program": "our DFT code", "qualified_as": {"magnetic order": "its energy against the other sort of order wasn't established", "net spin moment": "in its own antiferromagnetic order"}, "notes": ["In our tests, without rVV10, r²SCAN made most magnetic metals' net moments too large, a few by over half. A weak moment can be several times too large, and even a large one may not be real."], "values": {"magnetic order": "antiferromagnetic", "net spin moment": 0.0, "spin moment of Fe": 2.16, "spin moment of V": 0.0}, "volume_above_measured_percent": 2.8, "vCPU_hours": 0.38, "longest_run": "Our DFT code, r²SCAN+rVV10 single point (8 atoms, 256 k-points, spin-polarised, light settings): 26 s on 4 vCPUs (Intel Xeon)"}], "hybrid functionals": [{"method": "B3LYP", "program": "our DFT code", "qualified_as": {"magnetic order": "its energy against the other sort of order wasn't established", "net spin moment": "in its own antiferromagnetic order"}, "values": {"magnetic order": "antiferromagnetic", "net spin moment": 0.0, "spin moment of Fe": 2.58, "spin moment of V": 0.0}, "volume_above_measured_percent": 10.2, "vCPU_hours": 7.7, "longest_run": "Our DFT code, B3LYP relaxation (8 atoms, 216 k-points, spin-polarised, 4 steps): 8.7 min on 16 vCPUs (AMD EPYC)"}, {"method": "HSE06", "program": "our DFT code", "qualified_as": {"magnetic order": "its energy against the other sort of order wasn't established", "net spin moment": "in its own antiferromagnetic order"}, "values": {"magnetic order": "antiferromagnetic", "net spin moment": 0.0, "spin moment of Fe": 2.77, "spin moment of V": 0.0}, "volume_above_measured_percent": 7.7, "vCPU_hours": 6.9, "longest_run": "Our DFT code, HSE06 relaxation (8 atoms, 216 k-points, spin-polarised, 5 steps): 14 min on 16 vCPUs (Intel Xeon)"}, {"method": "HSE06+D3", "program": "our DFT code", "qualified_as": {"magnetic order": "its energy against the other sort of order wasn't established", "net spin moment": "in its own antiferromagnetic order"}, "values": {"magnetic order": "antiferromagnetic", "net spin moment": 0.0, "spin moment of Fe": 2.63, "spin moment of V": 0.0}, "volume_above_measured_percent": 2.3, "vCPU_hours": 5.1, "longest_run": "Our DFT code, HSE06+D3 relaxation (8 atoms, 216 k-points, spin-polarised, 4 steps): 7.3 min on 16 vCPUs (AMD EPYC)"}, {"method": "HSEsol", "program": "our DFT code", "qualified_as": {"magnetic order": "its energy against the other sort of order wasn't established", "net spin moment": "in its own antiferromagnetic order"}, "values": {"magnetic order": "antiferromagnetic", "net spin moment": 0.0, "spin moment of Fe": 2.66, "spin moment of V": 0.0}, "volume_above_measured_percent": 3.7, "vCPU_hours": 6.3, "longest_run": "Our DFT code, HSEsol relaxation (8 atoms, 216 k-points, spin-polarised, 4 steps): 12 min on 16 vCPUs (AMD EPYC)"}, {"method": "PBE0", "program": "our DFT code", "qualified_as": {"magnetic order": "its energy against the other sort of order wasn't established", "net spin moment": "in its own antiferromagnetic order"}, "values": {"magnetic order": "antiferromagnetic", "net spin moment": 0.0, "spin moment of Fe": 2.72, "spin moment of V": 0.02}, "volume_above_measured_percent": 7.3, "vCPU_hours": 9.1, "longest_run": "Our DFT code, PBE0 relaxation (8 atoms, 216 k-points, spin-polarised, 3 steps): 11 min on 16 vCPUs (AMD EPYC)"}, {"method": "r²SCAN0", "program": "our DFT code", "qualified_as": {"magnetic order": "its energy against the other sort of order wasn't established"}, "values": {"magnetic order": "ferrimagnetic", "net spin moment": 3.46, "spin moment of Fe": 3.19, "spin moment of V": 2.34}, "volume_above_measured_percent": 15.3, "vCPU_hours": 15, "longest_run": "Our DFT code, r²SCAN0 relaxation (8 atoms, 216 k-points, spin-polarised, 4 steps): 23 min on 16 vCPUs (AMD EPYC)"}, {"method": "r²SCANh", "program": "our DFT code", "qualified_as": {"magnetic order": "its energy against the other sort of order wasn't established", "net spin moment": "in its own antiferromagnetic order"}, "values": {"magnetic order": "antiferromagnetic", "net spin moment": 0.0, "spin moment of Fe": 2.6, "spin moment of V": 0.0}, "volume_above_measured_percent": 5.9, "vCPU_hours": 4.8, "longest_run": "Our DFT code, r²SCANh relaxation (8 atoms, 216 k-points, spin-polarised, 3 steps): 6.5 min on 16 vCPUs (AMD EPYC)"}]}, "without_a_value": [{"methods": ["PBE+U in our DFT code"], "why": "Our set-up doesn't run it: PBE+U's Hubbard U and elements' energies were fitted to oxides, and don't hold in an alloy."}, {"methods": ["SCAN in VASP"], "why": "Our set-up doesn't run it."}, {"methods": ["revTPSS in VASP"], "why": "Our set-up doesn't run it."}, {"methods": ["MS2 in VASP"], "why": "It gave no result. The electrons did not reach self-consistency."}, {"methods": ["r²SCAN-L in VASP"], "why": "Our set-up doesn't run it."}, {"methods": ["OFR2 in VASP"], "why": "It gave no result. The electrons settled in another state when the bands were calculated."}]}